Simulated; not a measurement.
{"formula": "GeSi", "crystal": "ordered SiGe", "space_group": "F-43m", "property": "how much a point defect lowers the lattice thermal conductivity", "of": {"defect": "B between the atoms", "charge": 1, "unpaired_electrons": 0, "masses_amu": {"B": 10.8}, "1e20_per_cm3_as_percent_of_the_atoms": 0.21}, "series": ["Defects between the atoms in ordered SiGe, at a charge of +1, as scatterers of heat", "B between the atoms in ordered SiGe, at each charge, as a scatterer of heat", "B between the atoms in different crystals, at a charge of +1, as a scatterer of heat"], "method": {"programs": "VASP 6.6.1 for the forces, phono3py 4.13 for three-phonon scattering and the Boltzmann equation, FourPhonon 1.3 for four-phonon scattering, and our own scripts for the sum over the three lowest branches, isotope scattering (by Tamura's formula), relaxations, force constants and T-matrix", "steps": ["The defect's spin and starting structure were taken from a separate search of ours in VASP, among several structures.", "It was relaxed in r²SCAN in supercells of 64 and 216 sites, and from r²SCAN's structure in HSE06 and in PBEsol in 64, each at that method's own lattice constants, in a uniform background charge. Since one k-point can distort a defect in the small supercell, r²SCAN relaxed it there with 4 symmetric ones, and the force that one alone then leaves was taken out of the other two methods' relaxations. Its distances and stretching constants are given for the large supercell in r²SCAN, and for the small one in the other two.", "In each of those, force constants were calculated for the guest and its first neighbours, and for any far-moved or spin-bearing atoms and their neighbours, by moves of ±0.02 Å, with symmetry used for equivalent atoms. In r²SCAN's small supercell that was done for the nearest 18 atoms, out to about the second neighbours, and every method takes the outer ones' part from there. HSE06 and PBEsol take the change from the small supercell to the large one from r²SCAN. Further out, to about 11 Å, the change in the force constants comes from the defect's strain and the pure crystal's third-order constants.", "Each phonon's rate of scattering is the T-matrix's, which holds to all orders for one defect in an endless crystal (after Mingo and others, 2010). It's averaged over the defect's orientations, multiplied by the concentration, and added to the phonon's other rates. A rate that is given for a frequency is a weighted mean over the phonons within about 12% of it, each scaled to it as the fourth power (or within about 20% and as the square, for the pure crystal's). So near a sharp resonance it can be far from the rate at that very frequency. Mass and bonds interfere, so their separate parts don't add up to the whole. A resonance here is a frequency at which one scattering channel's phase shift rises through an odd multiple of π/2, where that channel scatters as strongly as it can. It may be sharp or very broad, and is counted only if the shift goes on by at least 0.1π before it falls back. The shifts are found with the crystal's spectrum smoothed over about 0.2% of its highest frequency, so a resonance that needs a sharper feature of that spectrum, such as a flat band's edge, isn't counted. In 200 tests on coarser grids of frequencies and wavevectors, 96% gave the same result within 3%. In the others the lowest resonance moved by up to 60%, or was found on only one grid.", "The pure crystal was relaxed in each method, at 0 K and with no thermal expansion. HSE06's was relaxed in r²SCAN with the hybrid's change in the forces and stress added, as found in a supercell of 64 atoms.", "Its harmonic force constants come from moving each atom by ±0.02 Å, in r²SCAN in a supercell of 216 atoms. HSE06's and PBEsol's are those, plus the method's own difference from r²SCAN in 64 atoms. Each supercell has one k-point, away from Γ, and a cutoff of 420 eV. The host's Ge has its d shell in the PAW core. The dipoles' long-range part has VASP's Born charges in PBEsol, and the electronic permittivity in r²SCAN from our DFT code.", "Its third- and fourth-order constants were fitted to the forces in small, randomly shaken supercells, in r²SCAN and in PBEsol. HSE06 has no fit of its own. It takes r²SCAN's, with the third order multiplied by 1.01, the ratio of the two methods' cubic forces in one shaken supercell.", "The conductivity is the lattice's alone, with three-phonon, four-phonon and natural isotope scattering, and is a mean over directions unless one is named. Relaxation times were summed over a mesh of 29,791 wavevectors, except in the three lowest branches, which our own script summed over 6,000 distinct ones that crowd towards Γ. There the three- and four-phonon rates are interpolated, with the three-phonon ones near Γ calculated on meshes two and four times as fine. For longer waves than were calculated, both are taken to fall as the square of the frequency. What the full solution of the Boltzmann equation adds to the relaxation times' result was taken from a mesh of 9,261 wavevectors, and the tunnelling between branches was added."], "known_error": "This method missed our pass mark against measurements at 300 K. For 11 impurities that give few free carriers, r²SCAN's added thermal resistivity is typically off by a factor of 1.6, either way, where the mark was 1.5. The worst three are off by 2.5 to 3, and the conductivity itself typically by 22%. Of 21 pairs of their samples that differ clearly, 15 are in the right order. A twelfth impurity gave no result. No interstitial is in that check. It's much worse for dopants that give free carriers. For five in Si, 3C-SiC and GaN, the measured added resistivity is typically four times r²SCAN's, and can be far more, probably because the carriers' own scattering is left out. So these values aren't those of a crystal with that many free carriers. The change in the force constants is cut off beyond the nearest atoms, in every method alike. Against r²SCAN's own forces for a frozen sound wave, on ten dopants, that put the bonds' part of the scattering off by about 10% in the middle of the acoustic band, and by a typical factor of 1.5 (2.7 at worst) at the lowest frequencies tested, either way. Against published calculations of 12 defects, r²SCAN's added resistivity is within 40% for nine. For three shallow dopants it's about two to four times smaller than theirs, which we haven't explained."}, "results": {"r²SCAN": {"mean_conductivity_at_300_K_without_free_carriers_W_per_m_K": {"pure": 128, "1e17 per cm³": 128, "1e18 per cm³": 126, "1e19 per cm³": 116, "1e20 per cm³": 81.0, "1e21 per cm³": 41.7}, "defects_per_cm3_that_lower_it_by": {"a tenth": 1.1e+19, "half": 2.5e+20}, "with_1e20_defects_per_cm3": {"fall_at_300_K_percent": 37, "added_thermal_resistivity_at_300_K_m_K_per_kW": 4.5, "conductivity_at_300_K_with_part_of_the_scattering_W_per_m_K": {"the change of the bonds alone, as if the guest had no mass": 81.9}, "other_conductivities_W_per_m_K": {"at 200 K": {"pure": 194, "with_defects": 122}, "at 400 K": {"pure": 95.0, "with_defects": 62.0}, "at 600 K": {"pure": 61.1, "with_defects": 42.8}, "with boundaries that limit free paths to 20 nm, at 300 K": {"pure": 10.5, "with_defects": 7.87}, "with boundaries that limit free paths to 100 nm, at 300 K": {"pure": 29.5, "with_defects": 17.2}, "with boundaries that limit free paths to 1000 nm, at 300 K": {"pure": 73.1, "with_defects": 39.9}}, "below_which_half_of_the_heat_is_carried_by_relaxation_times_at_300_K": {"frequency_THz": {"pure": 2.1}, "free_path_nm": {"pure": 780}}, "mean_scattering_rates_of_phonons_at_300_K_per_ns": {"0.5 THz": {"by_the_defects": 0.0014, "by_their_bonds_alone": 0.0012, "in_the_pure_crystal": 0.74}, "1 THz": {"by_the_defects": 0.032, "by_their_bonds_alone": 0.027, "in_the_pure_crystal": 1.9}, "1.5 THz": {"by_the_defects": 0.25, "by_their_bonds_alone": 0.22, "in_the_pure_crystal": 2.6}, "2 THz": {"by_the_defects": 1.5, "by_their_bonds_alone": 1.4, "in_the_pure_crystal": 4.0}, "3 THz": {"by_the_defects": 38, "by_their_bonds_alone": 38, "in_the_pure_crystal": 22}, "4 THz": {"by_the_defects": 87, "by_their_bonds_alone": 89, "in_the_pure_crystal": 33}}}, "lowest_resonance": {"frequency_THz": 3.6}, "the_guest's_neighbours": [{"to": "1 Si", "distance_Å": 2.02, "stretching_constant_eV_per_Å2": 8.8}, {"to": "1 Ge", "distance_Å": 2.15, "stretching_constant_eV_per_Å2": 5.9}, {"to": "3 Ge", "distance_Å": 2.34, "stretching_constant_eV_per_Å2": 1.8}], "principal_stiffnesses_against_moving_that_atom_alone_eV_per_Å2": {"B": [5.2, 5.2, 17.8]}}, "HSE06": {"mean_conductivity_at_300_K_without_free_carriers_W_per_m_K": {"pure": 133, "1e17 per cm³": 133, "1e18 per cm³": 132, "1e19 per cm³": 121, "1e20 per cm³": 84.6, "1e21 per cm³": 44.4}, "defects_per_cm3_that_lower_it_by": {"a tenth": 1.1e+19, "half": 2.6e+20}, "with_1e20_defects_per_cm3": {"fall_at_300_K_percent": 37, "added_thermal_resistivity_at_300_K_m_K_per_kW": 4.3, "conductivity_at_300_K_with_part_of_the_scattering_W_per_m_K": {"the change of the bonds alone, as if the guest had no mass": 85.5}, "other_conductivities_W_per_m_K": {"at 200 K": {"pure": 203, "with_defects": 129}, "at 400 K": {"pure": 99.5, "with_defects": 64.8}, "at 600 K": {"pure": 64.4, "with_defects": 44.8}, "with boundaries that limit free paths to 20 nm, at 300 K": {"pure": 10.7, "with_defects": 8.03}, "with boundaries that limit free paths to 100 nm, at 300 K": {"pure": 30.5, "with_defects": 17.5}, "with boundaries that limit free paths to 1000 nm, at 300 K": {"pure": 75.5, "with_defects": 40.9}}, "below_which_half_of_the_heat_is_carried_by_relaxation_times_at_300_K": {"frequency_THz": {"pure": 2.2}, "free_path_nm": {"pure": 810}}, "mean_scattering_rates_of_phonons_at_300_K_per_ns": {"0.5 THz": {"by_the_defects": 0.0014, "by_their_bonds_alone": 0.0012, "in_the_pure_crystal": 0.68}, "1 THz": {"by_the_defects": 0.031, "by_their_bonds_alone": 0.027, "in_the_pure_crystal": 1.9}, "1.5 THz": {"by_the_defects": 0.24, "by_their_bonds_alone": 0.21, "in_the_pure_crystal": 2.6}, "2 THz": {"by_the_defects": 1.4, "by_their_bonds_alone": 1.3, "in_the_pure_crystal": 3.8}, "3 THz": {"by_the_defects": 36, "by_their_bonds_alone": 36, "in_the_pure_crystal": 22}, "4 THz": {"by_the_defects": 91, "by_their_bonds_alone": 94, "in_the_pure_crystal": 30}}}, "lowest_resonance": {"frequency_THz": 3.7}, "the_guest's_neighbours": [{"to": "1 Si", "distance_Å": 2.01, "stretching_constant_eV_per_Å2": 8.8}, {"to": "1 Ge", "distance_Å": 2.14, "stretching_constant_eV_per_Å2": 6.5}, {"to": "3 Ge", "distance_Å": 2.34, "stretching_constant_eV_per_Å2": 2.0}], "principal_stiffnesses_against_moving_that_atom_alone_eV_per_Å2": {"B": [5.7, 5.7, 18.5]}}, "PBEsol": {"mean_conductivity_at_300_K_without_free_carriers_W_per_m_K": {"pure": 107, "1e17 per cm³": 107, "1e18 per cm³": 106, "1e19 per cm³": 98.5, "1e20 per cm³": 69.5, "1e21 per cm³": 35.9}, "defects_per_cm3_that_lower_it_by": {"a tenth": 1.3e+19, "half": 2.7e+20}, "with_1e20_defects_per_cm3": {"fall_at_300_K_percent": 35, "added_thermal_resistivity_at_300_K_m_K_per_kW": 5.1, "conductivity_at_300_K_with_part_of_the_scattering_W_per_m_K": {"the change of the bonds alone, as if the guest had no mass": 70.4}, "other_conductivities_W_per_m_K": {"at 200 K": {"pure": 168, "with_defects": 105}, "at 400 K": {"pure": 77.5, "with_defects": 52.6}, "at 600 K": {"pure": 48.1, "with_defects": 35.6}, "with boundaries that limit free paths to 20 nm, at 300 K": {"pure": 9.7, "with_defects": 7.2}, "with boundaries that limit free paths to 100 nm, at 300 K": {"pure": 26.1, "with_defects": 15.2}, "with boundaries that limit free paths to 1000 nm, at 300 K": {"pure": 61.0, "with_defects": 34.0}}, "below_which_half_of_the_heat_is_carried_by_relaxation_times_at_300_K": {"frequency_THz": {"pure": 1.9}, "free_path_nm": {"pure": 840}}, "mean_scattering_rates_of_phonons_at_300_K_per_ns": {"0.5 THz": {"by_the_defects": 0.0026, "by_their_bonds_alone": 0.0023, "in_the_pure_crystal": 0.9}, "1 THz": {"by_the_defects": 0.062, "by_their_bonds_alone": 0.056, "in_the_pure_crystal": 2.1}, "1.5 THz": {"by_the_defects": 0.52, "by_their_bonds_alone": 0.46, "in_the_pure_crystal": 2.7}, "2 THz": {"by_the_defects": 5.1, "by_their_bonds_alone": 4.7, "in_the_pure_crystal": 7.5}, "3 THz": {"by_the_defects": 62, "by_their_bonds_alone": 62, "in_the_pure_crystal": 34}, "4 THz": {"by_the_defects": 86, "by_their_bonds_alone": 87, "in_the_pure_crystal": 35}}}, "lowest_resonance": {"frequency_THz": 4.4}, "the_guest's_neighbours": [{"to": "1 Si", "distance_Å": 2.06, "stretching_constant_eV_per_Å2": 6.7}, {"to": "1 Ge", "distance_Å": 2.16, "stretching_constant_eV_per_Å2": 5.6}, {"to": "3 Ge", "distance_Å": 2.3, "stretching_constant_eV_per_Å2": 2.5}], "principal_stiffnesses_against_moving_that_atom_alone_eV_per_Å2": {"B": [6.0, 6.0, 15.1]}}}, "agreement": "At 300 K, 1e20 of these defects per cm³ lower the mean conductivity by 37% in r²SCAN, 37% in HSE06 and 35% in PBEsol. So the methods agree closely on the added resistivity, whose largest value is 1.17 times the smallest. The lowest resonance is at 3.6 THz in r²SCAN, 3.7 THz in HSE06 and 4.4 THz in PBEsol.", "structure": {"host": {"cell_in_Å": {"r²SCAN": {"a": 5.553}, "HSE06": {"a": 5.546}, "PBEsol": {"a": 5.56}}, "sites_in_r²SCAN": [["Ge", "4a", 0.0, 0.0, 0.0], ["Si", "4c", 0.25, 0.25, 0.25]], "starting_structure": "a calculated one from the Materials Project"}, "the_guest's_place_in_r²SCAN_as_fractions_of_the_cell": [0.244, 0.756, 0.756], "nearby_atoms_in_r²SCAN_in_Å_from_the_guest_with_x_along_a_and_y_in_the_plane_of_a_and_b": [["B", 0.0, 0.0, 0.0], ["Si", 1.16, -1.16, -1.16], ["Ge", -1.24, 1.24, 1.24], ["Ge", 1.33, -1.32, 1.41], ["Ge", -1.41, -1.32, -1.32], ["Ge", 1.32, 1.41, -1.32], ["Si", 0.03, 2.7, 2.7], ["Si", -2.7, -0.03, 2.7], ["Si", -2.7, 2.7, -0.03], ["Si", 2.81, 0.01, 2.76], ["Si", -0.01, -2.81, 2.76], ["Si", 2.81, 2.76, 0.01], ["Si", -2.76, -2.81, 0.01], ["Si", -2.76, 0.01, -2.81], ["Si", -0.01, 2.76, -2.81], ["Si", 2.79, -2.79, -0.02], ["Si", 0.02, -2.79, -2.79], ["Si", 2.79, -0.02, -2.79]]}, "notes": {"on all the methods": ["These values are for this defect alone, spread at random, with no clusters or precipitates. The higher concentrations may be far more than the crystal can dissolve.", "A charged defect comes with free carriers or with other defects that balance its charge, and their own scattering is left out, as is any heat that carriers conduct. For a shallow dopant, the free carriers can scatter more than the dopant does.", "Spin–orbit coupling is left out.", "In r²SCAN, the added resistivity at 1e20 per cm³ changes by 0.95% without the finest mesh of wavevectors, by relaxation times, and by 3.3% if the second neighbours' own force constants come from the strain alone.", "In the small supercell, one k-point leaves a force of up to 0.18 eV/Å in r²SCAN on the structure that was relaxed with several. So the defect feels its periodic images strongly there, and the other methods' differences from r²SCAN are less sure.", "The real material's atoms are disordered, which scatters phonons strongly. This ordered model conducts much better, so a defect lowers its conductivity by a larger share.", "The pure crystal's own force constants and scattering rates were calculated once beforehand, in 105 core-hours, which the runs below leave out.", "VASP prints its BRMIX warning once in a charged cell's first, rough run, since that starts from neutral atoms' density. That one is harmless."]}, "run_times": ["r²SCAN relaxation in VASP, 2 runs (65 to 217 atoms): 343 to 928 s each on 32 vCPUs (AMD EPYC).", "r²SCAN relaxation in VASP (65 atoms): 60 s on 16 vCPUs (AMD EPYC).", "r²SCAN force constants in VASP (65 atoms): 1,123 s on 16 vCPUs (Intel Xeon).", "the change in the force constants, and the supercell's stability, 4 runs: 2 to 4 s each on 4 vCPUs (AMD EPYC, Intel Xeon).", "r²SCAN force constants in VASP, 5 runs (217 atoms): 795 to 1,872 s each on 32 vCPUs (AMD EPYC, Intel Xeon).", "the T-matrix, and the Boltzmann equation in phono3py, 3 runs: 260 to 464 s each on 16 vCPUs (AMD EPYC, Intel Xeon).", "the scattering's phase shifts, for any resonances, 3 runs: 84 to 128 s each on 16 vCPUs (AMD EPYC, Intel Xeon).", "HSE06 relaxation in VASP (65 atoms): 335 s on 16 vCPUs (Intel Xeon).", "HSE06 force constants in VASP, 2 runs (65 atoms): 698 to 2,624 s each on 16 vCPUs (AMD EPYC, Intel Xeon).", "PBEsol relaxation in VASP (65 atoms): 103 s on 16 vCPUs (AMD EPYC).", "PBEsol force constants in VASP (65 atoms): 294 s on 16 vCPUs (AMD EPYC)."]}